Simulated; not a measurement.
{"formula": "AuRhCl4", "space_group": "C2/c", "property": "orbital make-up of the electronic states", "method": {"name": "r²SCAN+rVV10, with Löwdin's projections of the states", "program": "our DFT code", "known_error": "In our tests on 61 crystals, our DFT code and VASP agreed within 0.05 eV on a centre and 1 point on a share nine times in ten, but another choice of orbitals often changes a share by 10 to 60% of itself, and typically moves a centre by 0.1 eV, or by 0.3 for an early metal's d and 0.7 for a metal's p."}, "notes": ["Our DFT code projects the states on free atoms' orbitals, made orthogonal by Löwdin's method, and our own script averages over energy, so counts and shares are approximate.", "A shell's centre is the mean energy of the middle 80% of its filled states, over all its element's atoms, and its marks are the means around their 10% and 90% points. Its count includes its share of the bonds, so a formally empty shell has one too.", "Energies are from the valence-band top, and states are counted down to −12 eV, or −17 for Cl 3p. A shell may have gaps between its marks, so its centre is a mean and needn't be a level. Weight in a distant band can pull a mark far out, and the centre too.", "The shares of the highest filled and the lowest empty state are means over any states that are degenerate with them. Those within 0.3 eV can differ, since a flatter band nearby can outweigh that state.", "The rest of the states lies in shells that aren't named, such as most elements' outer s, or in no orbital, as between the atoms. Most metals' empty p shells aren't projected on, so their neighbours' counts and shares take in part of that weight.", "These states are calculated without spin–orbit coupling, which would split Au 5d.", "The remaining notes are on the crystal's structure and ground state.", "In our tests on compounds of Rh, Ir, Pd, Pt or Au with oxygen or a halogen, the gap in r²SCAN+rVV10 was typically 30 to 50% narrower than HSE06's, which may itself be too wide."], "structure": {"cell": {"a": 6.615, "b": 16.237, "c": 5.986, "beta": 89.98}, "sites": [["Au", "4e", 0, 0.1559, 0.25], ["Rh", "4e", 0, 0.5526, 0.25], ["Cl", "8f", 0.2006, 0.4517, 0.0728], ["Cl", "8f", 0.1927, 0.3434, 0.5821]], "relaxed_in": "r²SCAN+rVV10", "starting_structure": "a calculated one from the Alexandria database"}, "values": {"filled_shells": {"Au 5d": {"electrons_per_atom": 9.6, "centre_eV": -1.72, "lower_mark_eV": -4.3, "upper_mark_eV": -0.6}, "Rh 4d": {"electrons_per_atom": 7.6, "centre_eV": -2.14, "lower_mark_eV": -5.0, "upper_mark_eV": -0.2}, "Cl 3p": {"electrons_per_atom": 5.3, "centre_eV": -3.15, "lower_mark_eV": -5.3, "upper_mark_eV": -0.6}}, "shares_within_0.3_eV_of_the_valence_band_top_percent": {"Rh 4d": 46, "Cl 3p": 41, "Au 5d": 10, "the rest": 2}, "shares_within_0.3_eV_of_the_conduction_band_bottom_percent": {"Rh 4d": 51, "Cl 3p": 42, "Au 5d": 2, "the rest": 6}, "shares_of_the_highest_filled_state_percent": {"Rh 4d": 48, "Cl 3p": 42, "Au 5d": 9, "the rest": 1}, "shares_of_the_lowest_empty_state_percent": {"Rh 4d": 51, "Cl 3p": 39, "Au 5d": 3, "the rest": 7}}, "ground_state": {"method": "r²SCAN+rVV10", "program": "our DFT code", "energy_above_hull_meV_per_atom": 70, "magnetic_order": "none"}, "run_times": {"this_property": ["Our DFT code, r²SCAN+rVV10 single point with density of states (12 atoms, 80 k-points, 810-point k-mesh for the density of states): 40 s on 16 vCPUs (Intel Xeon)."]}}